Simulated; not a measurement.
{"formula": "RaSn2Cl6", "space_group": "C2/m", "property": "Mössbauer parameters", "of": {"nucleus": "119Sn"}, "method": {"name": "r²SCAN+rVV10", "program": "dft", "known_error": "In our tests its isomer shifts missed 27 measured ones by 0.12 mm/s on average, and its splittings were typically a quarter off, and too large for tin(II)."}, "notes": ["The parameters are for atoms at rest. Velocities are for the γ ray of 23.87 keV. The splitting has the sign of eQVzz, for the excited level's tabulated quadrupole moment Q of −132 mb (Stone, IAEA, INDC(NDS)-0833, 2021).", "The isomer shift is against CaSnO₃ or SnO₂, from the density at the nucleus by a straight line that is fitted to the measured shifts of 27 sites. How well it ranks similar crystals hasn't been tested.", "Spin–orbit coupling is left out, which can move the gradients at and beside Sn. In our tests it moved some heavy elements' by next to nothing, and Bi's in Bi₂Se₃ by over half.", "The remaining notes are on the crystal's structure and ground state.", "Nearly all the compounds of Ra from which the hull is built are copies of like elements' compounds, so a missing competing phase is likelier than usual.", "The gap of a halide in r²SCAN+rVV10 is typically 25 to 35% too narrow, by our tests."], "structure": {"cell": {"a": 10.871, "b": 5.471, "c": 9.932, "beta": 113.02}, "sites": [["Ra", "2a", 0, 0, 0], ["Sn", "4i", 0.2185, 0, 0.6513], ["Cl", "4i", -0.0058, 0, 0.6717], ["Cl", "4i", 0.298, 0, 0.2981], ["Cl", "4i", 0.3237, 0, 0.939]], "relaxed_in": "r²SCAN+rVV10", "starting_structure": "a guess, made by putting other elements into another crystal's structure, with its cell estimated from like compounds, by learned potentials and a fit to DFT's volumes"}, "values": {"sites": {"Sn": {"isomer_shift_mm_per_s": 3.74, "quadrupole_splitting_mm_per_s": 1.21, "Vzz_1e21_V_per_m2": -14.6, "asymmetry": 0.02, "Vzz_axis": "at 25° to its shortest bond (to Cl)"}}}, "ground_state": {"method": "r²SCAN+rVV10", "program": "dft", "energy_above_hull_meV_per_atom": 40, "magnetic_order": "none"}, "notes_on_the_results": {"notes": ["By Löwdin's projections, Sn's valence shell holds 1.85 s and 1.42 p electrons, of which the p orbital along the axis of Vzz holds 0.57 electrons, and the two across it 0.43 each on average. These counts move charge from anions to cations, so they compare only between sites with like neighbours, and to about 0.03 electron. In our tests an imbalance of under 0.2 electron followed the gradient poorly. In a few test crystals an s electron was worth about +3.6 mm/s of shift, and a p electron −0.4."]}, "run_times": {"this_property": ["r²SCAN+rVV10 single point with electric field gradients (9 atoms, 192 k-points): 6 s on 16 vCPUs (AMD EPYC).", "r²SCAN+rVV10 single point (9 atoms, 192 k-points): 7 s on 16 vCPUs (AMD EPYC).", "Together these used 3.5 vCPU-minutes."]}}